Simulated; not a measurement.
{"subject": "Segregation of W in place of Al to the (112)[1-10] symmetric tilt boundary of CuAl2 (θ phase)", "series": ["Guests in place of Al at the (112)[1-10] symmetric tilt boundary of CuAl2 (θ phase), in which the guest changes", "W in place of Al at the grain boundaries of CuAl2 (θ phase), in which the boundary changes"], "method": "Plane-wave PAW r²SCAN in our DFT code, at a cutoff of 450 eV, with no spin–orbit coupling, zero-point energy or entropy. The periodic cell has 138 sites and one guest for every 0.83 nm² of the boundary, 9.8 Å from its images. Its size is fixed, and its second boundary, whose atoms are held, is 12.1 Å away. The learned potential PET-MAD proposed forms at the boundary from 124 starts. r²SCAN relaxed 8 of those forms, mostly the likeliest to be lowest. The perfect crystal, in a cell of 96 sites, was searched likewise. Throughout, the perfect crystal included, the guest replaces one Al atom. It may prefer another sort of site, which isn't compared here. A guest beside a vacancy wasn't tried, and a large one may lie lower there. Relaxations ran to 0.015 eV/Å, looser than the program's default, on 6 k-points with a Gaussian smearing of 0.25 eV. Each energy is a single point on 31 k-points, at a smearing of 0.15 eV, with a search for lower electronic states, extrapolated to no smearing. In those the program solves a few k-points and interpolates to the rest, which isn't its default, and the search's trials take a coarser mesh. The other cells' meshes are about as dense. The other methods are such single points on r²SCAN's lowest structures, scaled to their own volume of CuAl2: PBEsol (360 eV, lengths × 1.0011) and RPBE (360 eV, lengths × 1.0199). Neighbours are an element's atoms up to 1.25 times as far as its nearest. A Bader charge is left out where the program warned that the basins are ill-defined. A segregation energy is a form's energy less that of the guest's lowest form in the perfect crystal, so a negative one means that the boundary binds it. Whether the guest would dissolve or precipitate isn't tested.", "known_errors": "In our tests on 6 cases in conducting compounds, twice the area moved the lowest segregation energy by 0.03 eV on average (3% of the mean size, and at most 0.05 eV), and the change in the work of separation by 0.02 eV on average (2% of the mean size, and at most 0.03 eV). Harder searches on other potentials found a form over 0.05 eV lower, in the bulk or at the boundary, in 1 of 20 random cases, and on the faces in 1 of 20. The wider cells were of NiAl, RuAl and TiN, the searches were in those, ZrN and TaN, and neither had a silicide or an antisite.", "lab_check": "Too few measurements could be compared to pass or fail our segregation energies in conducting compounds. Against the only one, a loosely measured free energy in NiAl, r²SCAN bound the guest too strongly, by 438% of the measured size.", "clean_boundary": {"method": "r²SCAN", "crystal": "θ phase", "disorientation_deg": 59.03, "energy_J_m2": 0.232, "excess_volume_A": 0.06, "work_of_separation_J_m2": 2.27, "roomiest_hole_radius_A": 2.33, "roomiest_hole_radius_in_the_bulk_A": 1.85, "repeat_in_coincidence_cells": 2, "found_by": "A search of 14,672 trials on interatomic potentials, ranked by the learned PET-MAD, varied the grains' slide, the boundary's number of atoms and its repeat, at the crystal's composition. r²SCAN relaxed the lowest candidates, and this is the lowest of those that ended soundly, or the simplest that ties with it."}, "in_the_perfect_crystal": [{"form": "in place of Al", "r²SCAN": {"site_without_the_guest": {"neighbours": "4 Cu at a mean 2.56 Å and 11 Al at a mean 3.04 Å", "Voronoi_volume_A3": 15.6}, "guest_off_that_site_A": 0.32, "guest_to_neighbours_A": {"Al": [2.56, 2.88, 2.89, 2.89, 2.89, 2.9, 2.9, 3.02, 3.02], "Cu": [2.71, 2.71, 2.72, 2.72]}, "guest_Voronoi_volume_A3": 15.6, "largest_move_of_the_host_A": 0.18, "guest_Bader_charge_e": -0.92}}], "at_the_boundary": [{"form": "in place of Al, 0.9 Å from the plane", "such_places_per_nm2": 1.21, "r²SCAN": {"site_without_the_guest": {"neighbours": "5 Cu at a mean 2.78 Å and 11 Al at a mean 3.05 Å", "Voronoi_volume_A3": 16.0}, "guest_to_neighbours_A": {"Al": [2.67, 2.72, 2.73, 2.75, 2.81, 2.81, 2.93, 3.11, 3.21, 3.26, 3.28], "Cu": [2.76, 2.78, 2.87, 2.89, 3.08]}, "guest_Voronoi_volume_A3": 15.4, "largest_move_of_the_host_A": 0.4, "segregation_energy_eV": -0.65}}, {"form": "in place of Al, 1.1 Å from the plane", "such_places_per_nm2": 1.21, "r²SCAN": {"site_without_the_guest": {"neighbours": "3 Cu at a mean 2.55 Å and 10 Al at a mean 2.98 Å", "Voronoi_volume_A3": 15.9}, "guest_to_neighbours_A": {"Cu": [2.65, 2.84, 2.86, 2.98, 3.29], "Al": [2.67, 2.7, 2.73, 2.77, 2.83, 2.86, 2.9, 2.97, 3.07, 3.21]}, "guest_Voronoi_volume_A3": 15.4, "largest_move_of_the_host_A": 0.36, "segregation_energy_eV": -0.55}}, {"form": "in place of Al, 2.4 Å from the plane", "such_places_per_nm2": 1.21, "r²SCAN": {"site_without_the_guest": {"neighbours": "4 Cu at a mean 2.59 Å and 10 Al at a mean 3.00 Å", "Voronoi_volume_A3": 15.8}, "guest_off_that_site_A": 0.65, "guest_to_neighbours_A": {"Al": [2.64, 2.64, 2.74, 2.81, 2.84, 2.87, 2.94, 2.97, 2.98], "Cu": [2.78, 2.85, 2.88, 3.03, 3.42]}, "guest_Voronoi_volume_A3": 16.0, "largest_move_of_the_host_A": 0.51, "segregation_energy_eV": -0.41}}, {"form": "in place of Al, 2.4 Å from the plane", "such_places_per_nm2": 1.21, "r²SCAN": {"site_without_the_guest": {"neighbours": "5 Cu at a mean 2.64 Å and 10 Al at a mean 3.01 Å", "Voronoi_volume_A3": 15.4}, "guest_to_neighbours_A": {"Al": [2.62, 2.71, 2.75, 2.82, 2.85, 2.87, 2.87, 2.95, 3.24, 3.26], "Cu": [2.67, 2.68, 2.77, 2.83, 2.95]}, "guest_Voronoi_volume_A3": 14.9, "largest_move_of_the_host_A": 0.24, "guest_Bader_charge_e": -1.41, "segregation_energy_eV": -0.34}}, {"form": "in place of Al, 0.2 Å from the plane", "such_places_per_nm2": 1.21, "r²SCAN": {"site_without_the_guest": {"neighbours": "3 Cu at a mean 2.48 Å and 9 Al at a mean 2.89 Å", "Voronoi_volume_A3": 14.9}, "guest_off_that_site_A": 0.35, "guest_to_neighbours_A": {"Cu": [2.6, 2.68, 2.82, 3.04], "Al": [2.66, 2.66, 2.71, 2.72, 2.8, 2.83, 2.84, 2.85, 2.91]}, "guest_Voronoi_volume_A3": 14.6, "largest_move_of_the_host_A": 0.42, "guest_Bader_charge_e": -2.26, "segregation_energy_eV": -0.25}}, {"form": "in place of Al, 0.2 Å from the plane", "such_places_per_nm2": 1.21, "r²SCAN": {"site_without_the_guest": {"neighbours": "3 Cu at a mean 2.46 Å and 9 Al at a mean 2.89 Å", "Voronoi_volume_A3": 14.9}, "guest_off_that_site_A": 0.57, "guest_to_neighbours_A": {"Al": [2.57, 2.65, 2.68, 2.69, 2.75, 2.81, 2.9, 2.93, 3.12, 3.2], "Cu": [2.62, 2.81, 2.82, 3.15]}, "guest_Voronoi_volume_A3": 14.8, "largest_move_of_the_host_A": 0.87, "guest_Bader_charge_e": -2.56, "segregation_energy_eV": -0.19}}, {"form": "in place of Al, 1.0 Å from the plane (the roomiest site)", "such_places_per_nm2": 1.21, "r²SCAN": {"site_without_the_guest": {"neighbours": "3 Cu at a mean 2.65 Å and 9 Al at a mean 3.03 Å", "Voronoi_volume_A3": 17.6}, "guest_to_neighbours_A": {"Cu": [2.63, 2.81, 2.91], "Al": [2.66, 2.79, 2.8, 2.81, 2.84, 2.93, 2.94, 2.95, 3.0, 3.28]}, "guest_Voronoi_volume_A3": 16.4, "largest_move_of_the_host_A": 0.46, "segregation_energy_eV": -0.08}}, {"form": "in place of Al, 0.7 Å from the plane (the tightest site)", "such_places_per_nm2": 1.21, "r²SCAN": {"site_without_the_guest": {"neighbours": "6 Cu at a mean 2.57 Å and 6 Al at a mean 2.82 Å", "Voronoi_volume_A3": 13.7}, "guest_to_neighbours_A": {"Al": [2.58, 2.61, 2.65, 2.7, 2.71, 2.72], "Cu": [2.6, 2.61, 2.7, 2.78, 2.8, 2.9]}, "guest_Voronoi_volume_A3": 14.0, "largest_move_of_the_host_A": 0.65, "guest_Bader_charge_e": -1.87, "segregation_energy_eV": 0.16}}], "lowest_form": {"segregation_energy_eV": {"r²SCAN": -0.65, "PBEsol": -0.65, "RPBE": -0.61}, "agreement": "The methods agree on the sign. In r²SCAN, PBEsol and RPBE the boundary binds the guest. They span 0.04 eV, or 6% of the largest.", "second_code": "On the same structures and the relaxations' k-points, VASP's r²SCAN differs from our DFT code's by +0.007 eV, or 1.1% of the value."}, "cohesion": {"method": "The cell is parted at the weakest cut that was found for the clean boundary (others may be as weak) by 13 Å of vacuum, with a dipole correction, and relaxed. The change in the work of separation is the guest's energy on the faces less that in its lowest form at the boundary (Rice and Wang's measure), so a positive one strengthens it and a negative one embrittles it. This is ideal brittle parting, with no plasticity, and it matters only as far as the guest gathers there. r²SCAN relaxed 4 of the potential's forms on the faces.", "lab_check": "Too few measurements could be compared to pass or fail our changes to cohesion in conducting compounds. r²SCAN had the right sign for 0 of 2 guests that mechanical tests find to strengthen NiAl's boundaries, or for 2 of 2 with the guest left where the cut finds it. No other compound was checked.", "doubts": ["Some of these results are doubtful; see the notes after them."], "with_the_guest_in_its_lowest_form_on_or_just_under_either_face": {"form": "in place of Al, 2.6 Å beneath the outermost plane of a face that ends in Al", "r²SCAN": {"site_without_the_guest": {"neighbours": "4 Cu at a mean 2.61 Å and 10 Al at a mean 3.02 Å", "Voronoi_volume_A3": 16.5}, "guest_to_neighbours_A": {"Al": [2.64, 2.68, 2.68, 2.68, 2.69, 2.92, 2.93, 3.08, 3.1], "Cu": [2.64, 2.66, 2.85, 2.85]}, "guest_Voronoi_volume_A3": 15.8, "largest_move_of_the_host_A": 1.93, "guest_Bader_charge_e": -2.09, "change_in_work_function_eV": 0.01}}, "with_the_guest_left_where_that_cut_finds_it": {"form": "in place of Al, 1.6 Å beneath the outermost plane of a face that ends in Al, though open to the vacuum", "r²SCAN": {"site_without_the_guest": {"neighbours": "2 Cu at a mean 2.51 Å and 6 Al at a mean 2.77 Å"}, "guest_off_that_site_A": 0.87, "guest_to_neighbours_A": {"Al": [2.51, 2.51, 2.58, 2.59, 2.67, 2.71], "Cu": [2.6, 2.93, 3.12]}, "largest_move_of_the_host_A": 0.61, "change_in_work_function_eV": 0.08, "segregation_energy_eV": 1.11}, "change_in_work_of_separation_eV_per_guest": {"r²SCAN": 1.76, "PBEsol": 1.69, "RPBE": 1.37}}, "notes_on_the_results": {"doubts": ["So its faces are metastable, and the value of a guest that disturbs them is unsure by up to about 0.7 eV."]}}, "structure": {"about": "The lowest form at the boundary, relaxed in r²SCAN, in Å, from the guest outwards. The boundary is normal to z.", "cell": [[8.487, 4.875, 0.0], [0.0, 9.75, 0.0], [0.0, 0.0, 24.134]], "atoms": "W 0.00 0.00 0.00; Al -2.20 0.50 -1.42; Al 0.84 -2.41 -0.95; Al -0.11 -2.22 1.58; Al -0.01 2.24 1.60; Cu 2.34 1.23 0.80; Cu -2.30 1.29 0.88; Al 2.02 -0.13 -1.95; Al 2.40 -1.21 0.83; Cu -1.68 -2.09 -1.02; Cu -0.04 1.18 -2.63; Al 1.26 2.47 -0.95; Cu -1.12 2.78 -0.70; Al -2.73 -1.10 0.99; Al 1.33 0.03 2.92; Al -0.64 -1.20 -2.96; Al -1.36 0.04 2.98; Cu 4.14 -0.27 -0.54; Cu -2.17 -3.65 0.90; Cu 2.07 -2.46 2.96; Cu 2.12 2.41 2.97; Cu -2.17 -2.44 3.04; Cu -2.17 2.41 3.07; Cu -0.05 -3.77 -2.75; Al -3.46 -1.42 -2.87; Al -0.72 3.59 -2.99; Al 2.12 -2.51 -3.45; Al 2.15 2.41 -3.51; Al -0.02 4.78 0.48; Al -2.12 1.00 -4.21; Al 2.92 3.77 1.01; Al -0.03 2.34 4.41; Al -4.16 -2.70 -0.53; Al 0.84 -0.11 -4.92; Al -0.04 -2.53 4.40; Cu 4.20 1.00 -2.71; Al -2.06 -4.55 -1.40; Cu 0.03 2.26 -4.88; Cu 0.02 -2.59 -4.90; Cu 2.07 -1.28 5.06; Al 2.13 4.93 -1.73; Cu -2.16 -1.25 5.12; Al 4.20 -1.20 3.70; Al -0.04 -0.01 5.73; Al 1.32 4.86 3.00; Al -1.38 -4.85 3.07; Al 2.84 1.15 5.07; Al 3.49 -0.19 -4.85; Al -2.95 1.17 5.12; Al -2.11 -1.35 -5.54; Al -4.23 -3.76 2.35; Al -2.11 -3.90 -4.23; Cu 2.06 6.05 0.79; Cu 2.08 3.59 5.07; Cu -2.16 3.60 5.14; Al 4.21 3.70 3.69; Al -2.80 -6.06 1.07; Cu -4.24 2.24 -4.83; Al 0.83 4.75 -4.89; Al -2.10 3.51 -5.55; Al -2.93 -3.70 5.11; Cu -4.22 -2.66 -4.85; Al 2.14 2.19 -6.30; Al -0.75 1.04 -6.97; Cu 0.02 -1.40 -6.97; Al 2.14 -2.67 -6.29; Cu 2.06 -0.10 7.15; Al -0.04 -4.88 5.73; Cu -2.17 -0.08 7.21; Al 3.49 4.69 -4.84; Al 1.27 2.29 7.14; Al 1.26 -2.59 7.12; Al 4.17 6.04 2.31; Al -1.39 2.34 7.21; Cu 4.24 5.85 -2.70; Al -1.40 -2.52 7.22; Al -3.62 -6.33 -2.74; Cu 0.03 3.47 -6.98; Al -3.46 1.00 -6.93; Al 4.19 -1.37 6.52; Al 2.16 -0.15 -7.62; Al 4.08 6.84 -0.47; Al -0.73 -3.85 -6.98; Cu -4.23 -1.44 -6.94; Al 2.83 6.03 5.06; Al 4.19 3.51 6.51; Al -0.03 -0.18 8.54; Al -3.45 -3.88 -6.94; Al -2.10 -1.50 -8.38; Cu 2.06 4.78 7.16; Al 4.19 1.17 7.83; Cu -2.17 -4.94 7.20; Cu 0.05 -0.19 -9.04; Al 2.13 4.73 -7.62; Al -2.09 3.36 -8.38; Al 0.81 2.21 -9.07; Al 0.81 -2.69 -9.06; Al 2.78 -1.48 9.05; Cu -2.16 1.16 9.34; Al -0.05 4.58 8.53; Cu 2.13 1.02 9.39; Al -2.83 -1.26 9.32; Al 3.48 2.16 -9.02; Cu -4.23 -0.22 -9.01; Al 3.47 -2.70 -9.02; Al -2.10 1.01 -9.77; Al 2.81 3.43 9.07; Cu 0.01 4.67 -9.10; Cu -4.22 -6.32 -6.94; Cu -2.16 -3.75 9.34; Al 0.00 -2.63 9.96; Al -0.08 2.14 10.24; Al 2.18 -0.34 -10.45; Al -2.12 -3.82 -9.75; Al 4.18 6.04 7.84; Al -0.61 -1.45 -11.00; Al 1.02 -0.37 11.09; Cu -4.21 -5.11 -9.03; Cu 2.12 5.87 9.44; Cu 0.00 0.99 -11.29; Al -2.90 -6.17 9.22; Al -4.20 1.69 10.61; Al 4.19 1.75 10.61; Al -0.75 3.32 -11.06; Al 2.13 4.63 -10.44; Al -3.60 -1.49 -11.02; Al -2.06 0.24 11.59; Cu 3.54 -0.71 11.22; Cu -2.04 -2.45 11.50; Cu -0.11 -3.86 -11.31; Al 0.82 4.50 11.06; Cu -4.20 0.96 -11.20; Al 2.09 2.20 -11.79; Al 2.07 -2.76 -11.98; Cu 3.26 4.26 11.31; Cu -4.20 -3.92 -11.20; Al -2.18 -4.89 11.52; Al -3.50 -6.46 -11.00"}, "run_times": ["relaxations with the learned potential PET-MAD, which propose the guest's sites, 3 runs (96 to 138 atoms): 62 to 696 s each on 16 vCPUs (AMD EPYC, Intel Xeon).", "r²SCAN relaxation in our DFT code, 19 runs (96 to 138 atoms): 84 to 590 s each on 8 vCPUs (AMD EPYC, Intel Xeon).", "r²SCAN single point, with a search for lower electronic states, in our DFT code (96 atoms): 375 s on 8 vCPUs (AMD EPYC).", "r²SCAN single point, with a search for lower electronic states, in our DFT code, 2 runs (96 to 138 atoms): 21 to 51 s each on one H200.", "PBEsol stresses of the perfect crystal, for its lattice, in our DFT code (6 atoms): 51 s on 16 vCPUs (AMD EPYC).", "PBEsol single point, with a search for lower electronic states, in our DFT code, 2 runs (96 atoms): 158 to 183 s each on 8 vCPUs (AMD EPYC).", "RPBE stresses of the perfect crystal, for its lattice, in our DFT code (6 atoms): 49 s on 16 vCPUs (AMD EPYC).", "RPBE single point, with a search for lower electronic states, in our DFT code, 2 runs (96 atoms): 138 to 227 s each on 8 vCPUs (AMD EPYC).", "r²SCAN single point, with a search for lower electronic states, in our DFT code, 4 runs (138 atoms): 32 to 42 s each on one H100.", "r²SCAN relaxation in our DFT code, in which at least one calculation stopped for want of memory: 457 s on 8 vCPUs (AMD EPYC).", "r²SCAN relaxation in our DFT code, 5 runs (138 atoms): 318 to 2,106 s each on 16 vCPUs (AMD EPYC, Intel Xeon).", "r²SCAN single point, with a search for lower electronic states, in our DFT code, 8 runs (138 atoms): 339 to 986 s each on 16 vCPUs (AMD EPYC, Intel Xeon).", "PBEsol single point, with a search for lower electronic states, in our DFT code, 4 runs (138 atoms): 16 to 26 s each on one H100.", "RPBE single point, with a search for lower electronic states, in our DFT code, 4 runs (138 atoms): 16 to 23 s each on one H100.", "RPBE single point, with a search for lower electronic states, in our DFT code (138 atoms): 16 s on one H200.", "PBEsol single point, with a search for lower electronic states, in our DFT code (138 atoms): 28 s on one H200."]}